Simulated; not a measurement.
{"formula": "TlFe2S2", "space_group": "Cmcm", "property": "surface energy and band edges", "of": {"face": "(0 4 1)", "terminations": ["S, with 2 Fe at 0.36 Å beneath it as cut", "Tl, with S at 0.10 Å beneath it as cut"]}, "method": {"name": "r²SCAN on a slab, with HSE06 for the band edges that are marked so", "program": "dft", "known_error": "Magnets with a gap are untested, and on ten faces of other crystals ionisation energies were on average 0.8 eV too low in r²SCAN and 0.4 eV off in HSE06, and up to 1.7 and 1.1 too low."}, "notes": ["The slab was started in the crystal's magnetic order, and no other was tried at the face.", "The moments are sizes, for each element's outermost atoms, however deep those lie. Each is within a sphere whose radius is about 0.4 of its atom's shortest bond, so a change in that bond at the face changes the value by that alone.", "The cut breaks 17.7 Tl–S (3.24 to 3.48 Å) and 5.9 Fe–S (2.34 to 2.38 Å) bonds per nm², besides 2.9 Fe–Fe (2.66 Å) and 2.9 Tl–Tl (3.78 Å) contacts, for the two new faces together.", "The slab's two sides differ, so its energy and stress are their means, and any pair of numbers is in the order of the terminations.", "The slab's atoms weren't shaken in DFT, so any distortion that orders the orbitals at the face may have been missed. In our tests with a U on six faces whose ions have a choice of orbitals, shaking lowered two surface energies, by 12 and 23%.", "The slab is bare and stoichiometric. A learned potential (PET-OMat) chose its cut and starting positions, from which r²SCAN relaxed it, with its middle held. A reconstruction may have been missed.", "The remaining notes are on the crystal's structure and ground state.", "In square sheets of Fe in tetrahedra, r²SCAN gives moments that are too large, and often a gap. Real crystals with such sheets are mostly metals, with smaller moments or, as in FeSe and LiFeAs, no magnetic order.", "r²SCAN can choose the wrong magnetic order, or give one to a crystal that really has none.", "r²SCAN puts the magnetic metals Cr, Fe and Co too low in energy beside many of their compounds, so this crystal's energy above the hull may be too high."], "caution": "The crystal's structure or ground state is in some doubt; see the notes after the results.", "values": {"mean_surface_energy_J_per_m2": 0.52, "ionisation_energy_eV": [4.17, 3.62], "electron_affinity_eV": [3.91, 3.37], "ionisation_energy_hse06_eV": [4.64, 4.29], "electron_affinity_hse06_eV": [3.36, 3.01], "mean_tensile_surface_stress_averaged_over_directions_N_per_m": 0.3, "outer_atoms_move_out_from_slab_middle_A": [{"S": 0.0}, {"Tl": -0.15}], "moment_within_spheres_of_topmost_atoms_μB": [{"Fe": 2.97}, {"Fe": 2.9}], "their_moment_within_spheres_in_the_crystal_μB": [{"Fe": 2.94}, {"Fe": 2.94}]}, "structure": {"cell": {"a": 5.352, "b": 13.773, "c": 5.327}, "sites": [["Tl", "4c", 0, 0.2444, 0.25], ["Fe", "8e", 0.2325, 0, 0], ["S", "4c", 0, 0.5935, 0.25], ["S", "4c", 0, 0.8894, 0.25]], "relaxed_in": "r²SCAN", "starting_structure": "a calculated one from the Materials Project", "slab": {"atoms": 120, "thickness_A": 17.4, "surface_cell": {"a": 10.7, "b": 12.96, "gamma": 101.9}}}, "ground_state": {"method": "r²SCAN", "program": "dft", "energy_above_hull_meV_per_atom": 19, "magnetic_order": "antiferromagnetic", "kind_of_order_is_decided_in_this_method": false}, "notes_on_the_results": {"notes": ["The values leave out spin–orbit coupling, which takes the crystal's gap from 0.26 to 0.21 eV, and can move both band edges.", "Another cut of this face gives 0.52 J/m², as the mean of its two sides.", "The remaining notes are on the crystal's structure and ground state.", "The crystal's relaxation began in space group I4/mmm with 5 atoms in the primitive cell, and didn't keep that symmetry.", "The magnetic order is undecided, since the states that were compared may fill their orbitals differently.", "Against the structure on which the magnetic orders were first compared, the lowest one's relaxation strains the crystal by up to 2.0% and shifts atoms by up to 0.16 Å."]}, "run_times": {"this_property": ["The learned potential PET-OMat, first guess at the structure, which DFT may not use (20 atoms): 7 s on 4 vCPUs (Intel Xeon).", "The learned potential PET-OMat, screening and relaxations of candidate slabs, 6 runs: from 16 s (at most 96 atoms) to 8.7 min (at most 96 atoms, 10 faces) on 16 vCPUs (AMD EPYC), summing to 23 min.", "r²SCAN relaxation in a fixed cell, 12 runs (spin-polarised, cell with vacuum): from 4.9 min (60 atoms, 21 k-points, 5 steps) to 21 min (80 atoms, 12 k-points, 9 steps) on 16 vCPUs (Intel Xeon), summing to 2.3 h.", "r²SCAN relaxation in a fixed cell, 2 runs (12 k-points, spin-polarised, cell with vacuum, 7 steps): 12 min (160 atoms) and 22 min (120 atoms) on 32 vCPUs (Intel Xeon).", "r²SCAN single point, 20 runs (spin-polarised): from 21 s (20 atoms, 108 k-points) to 15 min (80 atoms, 30 k-points, cell with vacuum) on 16 vCPUs (Intel Xeon), summing to 2.0 h.", "r²SCAN single point, 3 runs (spin-polarised, cell with vacuum): from 17 min (160 atoms, 24 k-points) to 41 min (120 atoms, 30 k-points) on 32 vCPUs (Intel Xeon), summing to 78 min.", "r²SCAN single point with band energies, 3 runs (spin-polarised): from 9 s (20 atoms, 60 k-points, bands at 1 k-point) to 36 min (100 atoms, 44 k-points, bands at 18 k-points, cell with vacuum) on 16 vCPUs (Intel Xeon), summing to 64 min.", "r²SCAN single point with band energies (20 atoms, 24 k-points, bands at 1 k-point, spin-polarised): 27 s on 4 vCPUs (Intel Xeon).", "r²SCAN single point with band energies, 2 runs (bands at 14 k-points, spin-polarised, cell with vacuum): 22 min (160 atoms, 24 k-points) and 27 min (120 atoms, 30 k-points) on 32 vCPUs (Intel Xeon).", "HSE06 single point with band energies (20 atoms, 24 k-points, bands at 7 k-points, spin-polarised): 1.9 min on 16 vCPUs (Intel Xeon).", "HSE06 single point, 5 runs (spin-polarised, cell with vacuum): from 13 min (80 atoms, 4 k-points) to 42 min (100 atoms, 4 k-points) on 32 vCPUs, summing to 1.9 h.", "Together these used 239 vCPU-hours.", "These runs were for 5 cuts of its faces together."]}}